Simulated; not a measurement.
{"formula": "Ca5Au3", "space_group": "P6_3/mcm", "property": "Mössbauer parameters", "of": {"nucleus": "197Au"}, "method": {"name": "r²SCAN", "program": "dft", "known_error": "Those of linear gold(I) were 11 to 38% too small, and those of square-planar gold(III) up to 1.9 mm/s off, most of all where the measured one is near zero."}, "notes": ["Spin–orbit coupling is left out, which can move the gradients at and beside Au. In our tests it moved some heavy elements' by next to nothing, and Bi's in Bi₂Se₃ by over half.", "The line was fitted to shifts from −1.47 to +2.45 mm/s, so one outside that range may be further off."], "structure": {"cell": {"a": 8.817, "c": 6.622}, "sites": [["Ca", "4d", "1/3", "2/3", 0], ["Ca", "6g", 0.2593, 0, 0.25], ["Au", "6g", 0.6098, 0, 0.25]], "relaxed_in": "r²SCAN", "starting_structure": "a calculated one from the Alexandria database"}, "values": {"sites": {"Au": {"isomer_shift_mm_per_s": null, "quadrupole_splitting_mm_per_s": 0.82, "Vzz_1e21_V_per_m2": 7.71, "asymmetry": 0.19, "Vzz_axis": "at right angles to c (towards a neighbouring Ca)"}}}, "ground_state": {"method": "r²SCAN", "program": "dft", "energy_above_hull_meV_per_atom": 28, "magnetic_order": "none"}, "notes_on_the_results": {"notes": ["The parameters are for atoms at rest. Velocities are for the γ ray of 77.3 keV. The splitting has the sign of eQVzz, for the ground level's tabulated quadrupole moment Q of +547 mb (Stone, IAEA, INDC(NDS)-0833, 2021).", "At Au the isomer shift comes out as +6.96 mm/s.", "By Löwdin's projections in the DFT code, Au's d orbitals hold 9.70 electrons, and dxy + dx²−y² − (dxz + dyz)/2 − dz² is +0.01, with z along the axis of Vzz. These counts move charge from anions to cations, so they compare only between sites with like neighbours, and to about 0.03 electron. A positive imbalance makes Vzz more positive, but uneven p orbitals, which aren't counted, often outweigh it.", "The isomer shift is against a source in Pt, from the density at the nucleus by a straight line that is fitted to the measured shifts of 12 sites. It misses those by nearly a fifth of their range, so the shift isn't given as a value.", "The remaining notes are on the crystal's structure and ground state.", "The crystal lies 28 meV per atom above another structure of this formula, a measured one (COD 1510483) in space group I4/mcm."]}, "run_times": {"this_property": ["r²SCAN single point with electric field gradients (16 atoms, 640 k-points): 75 s on 4 vCPUs (Intel Xeon).", "r²SCAN single point with electric field gradients on a coarser k-mesh as a check (16 atoms, 288 k-points): 57 s on 4 vCPUs (Intel Xeon).", "r²SCAN single point (16 atoms, 288 k-points): 27 s on 16 vCPUs (Intel Xeon).", "Together these used 16 vCPU-minutes."]}}